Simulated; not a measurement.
{"formula": "MnSb3(PO4)6", "space_group": "P1", "property": "magnetic ground state among collinear orders", "method": {"name": "r²SCAN+U (U = 1.7 eV on Mn)", "program": "dft", "known_error": "On oxides and halides with a U in our tests, it told rightly whether a magnet has a net moment or is an antiferromagnet in 158 of 184, missed measured ordered moments by 0.3 μB on average, and gave an order to 10 of 11 that really have none. Its competing phases and elements may have used one too. Put on one zero, their energies agreed within 0.13 meV per atom in nine of ten, but about one magnetic run in fifty ended in another state."}, "notes": ["The moments are spins alone, and a site's is that within a sphere whose radius is about 0.4 of its atom's shortest bond.", "A label such as O5 counts that element's sites, in the structure's order.", "The values with spin–orbit coupling rest on a further run, with no atom moved and the spins started along c. All the others leave it out.", "In our tests on oxides, the gap in r²SCAN with a U missed measured ones by 0.5 eV on average, and was about as often too wide as too narrow.", "With a U, an order of the d orbitals can distort a crystal far more than it really does."], "caution": "Some of these results are doubtful; see the notes after them.", "values": {"magnetic_order": "ferromagnetic", "kind_of_order_is_decided_in_this_method": false, "net_moment_μB_per_formula_unit": 4.0, "magnetisation_T": 0.11, "site_moments_μB": {"Mn": 3.37, "O5": 0.04, "O18": 0.04}, "with_spin_orbit": {"sizes_of_spin_moments_μB": {"Mn": 3.37}, "net_spin_moment_μB_per_formula_unit": 4.0}, "without_it_on_the_same_k_points": {"sizes_of_spin_moments_μB": {"Mn": 3.38}, "net_spin_moment_μB_per_formula_unit": 4.0}}, "structure": {"cell": {"a": 8.253, "b": 8.299, "c": 8.8, "alpha": 62.09, "beta": 89.97, "gamma": 60.62}, "sites": [["Mn", "1a", 0, 0, 0], ["Sb", "1a", 0.2098, 0.5802, 0.6294], ["Sb", "1a", 0.4932, 0.0098, 0.4859], ["Sb", "1a", 0.7017, 0.5938, 0.1119], ["P", "1a", 0.0991, 0.0843, 0.2974], ["P", "1a", 0.3153, 0.0802, 0.8133], ["P", "1a", 0.386, 0.5055, 0.3069], ["P", "1a", 0.5989, 0.514, 0.8068], ["P", "1a", 0.8166, 0.8005, 0.3028], ["P", "1a", 0.8922, 0.7933, 0.813], ["O", "1a", 0.0935, 0.672, 0.7904], ["O", "1a", 0.1304, 0.0386, 0.1496], ["O", "1a", 0.1377, 0.885, 0.4779], ["O", "1a", 0.1758, 0.0106, 0.8551], ["O", "1a", 0.195, 0.6576, 0.1671], ["O", "1a", 0.2357, 0.3023, 0.7931], ["O", "1a", 0.2398, 0.147, 0.3253], ["O", "1a", 0.3453, 0.111, 0.6306], ["O", "1a", 0.3734, 0.479, 0.4925], ["O", "1a", 0.4565, 0.448, 0.7944], ["O", "1a", 0.4884, 0.2739, 0.3373], ["O", "1a", 0.5164, 0.917, 0.9602], ["O", "1a", 0.5233, 0.7293, 0.6225], ["O", "1a", 0.5355, 0.5711, 0.2669], ["O", "1a", 0.559, 0.5715, 0.954], ["O", "1a", 0.6146, 0.9125, 0.329], ["O", "1a", 0.7393, 0.904, 0.637], ["O", "1a", 0.8039, 0.3441, 0.8451], ["O", "1a", 0.835, 0.6287, 0.2656], ["O", "1a", 0.836, 0.9745, 0.1563], ["O", "1a", 0.8671, 0.9613, 0.8509], ["O", "1a", 0.8787, 0.6087, 0.9656], ["O", "1a", 0.8901, 0.2734, 0.2588], ["O", "1a", 0.9721, 0.6595, 0.4864]], "relaxed_in": "r²SCAN+U (U = 1.7 eV on Mn)", "starting_structure": "a calculated one from the Alexandria database"}, "ground_state": {"method": "r²SCAN+U", "program": "dft", "energy_above_hull_meV_per_atom": 0}, "notes_on_the_results": {"notes": ["The crystal's relaxation began in space group R3 with 34 atoms in the primitive cell, and didn't keep that symmetry.", "The magnetic order is undecided, since the lowest states are too close to rank with confidence. One of them has opposed spins and no net moment, and the values are for another. The spins lie 8.3 Å or more apart and hardly couple, so they would be paramagnetic at all but the lowest temperatures.", "This is the lowest state found from eight collinear starts. With the full k-points, and relaxed only where that promised a gain, the best other state, in which the share of Mn–Mn pairs that are opposed is none at 8.25 Å, all at 8.30 Å and none at 8.80 Å, lies within 0.1 meV per Mn of it.", "The electrons with a U may settle in several states, and this is the lowest that a search found in this cell. The orbitals with a U have less symmetry than the starting structure, and the atoms were free to follow. A run that starts from free atoms' orbitals, with high parallel spins, ends instead in a metal. That lies 6 meV per atom above the lowest state that a search of the orbitals finds, with both on a starting guess that a learned potential had relaxed and DFT hadn't."]}}